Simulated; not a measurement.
{"material": "amorphous Si₃₀Ge₂₀Se₃₁Te₁₉", "family": "selector and phase-change alloys", "design": {"base": "Ge", "second": "Si", "second_percent": 30, "third": "Te", "third_percent": 19, "fourth": "Se", "fourth_percent": 31}, "nominal_atomic_percent": {"Ge": 20.0, "Se": 31.0, "Si": 30.0, "Te": 19.0}, "method": "One cell of this glass, which learned potentials quenched from the melt and DFT then relaxed. One cell's values scatter about the glass's. The melts were cooled under a load, which was chosen to bring six trial glasses near their measured densities. So fast a quench leaves more disorder than a real glass has, and the composition may really crystallise or unmix. VASP then calculated the cells in r²SCAN+rVV10 at one k-point, without spin. A learned potential proposes how the ions follow a strain or a field, and directions in which it slides are pinned. That can leave one cell's modulus a fifth too high. The moduli are Voigt's averages, an upper bound. Neighbours are counted within 0.4 Å of the sum of their covalent radii but not across four-membered rings, and their means are over the atoms. The mean bond length averages each kind of bond's median. The formation energy is from the elements' crystals and molecules, with no correction. The electrons' responses are plain r²SCAN's. The spectrum is of independent electrons on a finer mesh, with the empty bands raised by HSE06's shift. Tauc's line is fitted where α is 100,000 to 400,000 per cm. The index is at 1550 nm, from that spectrum alone. The index leaves out the defects' absorption, below the Tauc gap or under 0.25 eV in r²SCAN. A nearly gapless cell's index can be a fifth from the others'.", "check_against_measurements": {"summary": "Against measurements on chalcogenide films and glasses, this method's mean error, and its root-mean-square error in a change, were: density 3% low and 4% (32 cases, and 1 with no value); Young's modulus 14% low and 20% (32 cases); index 7% high and 11% (18 cases); dielectric constant κ 4% high and 24% (8 cases, and 2 with no value); Tauc gap 22% low and 29% (27 cases). Over amorphous materials of all sorts, they were 1% high and 2% for 50 bond lengths, and 1% high and 13% for 53 coordination numbers. Between like materials the Tauc gap did no better than predicting no change. There were too few cases to judge dielectric constant κ. No formation energy or thermal conductivity was compared.", "properties": {"density": {"bar": "met", "least_change_taken_as_resolved": "10%"}, "Young's modulus": {"bar": "missed, with an error in a change of 20%, against a bar of 13% and 44% for predicting no change", "least_change_taken_as_resolved": "22%"}, "refractive index": {"bar": "missed, with an error in a change of 11%, against a bar of 3.5% and 22% for predicting no change", "least_change_taken_as_resolved": "13%"}, "mean bond length": {"bar": "missed, with an error in a change of 2.7% among films, against a bar of 2% and 22% for predicting no change", "least_change_taken_as_resolved": "4%"}, "mean coordination number": {"bar": "missed, with an error in a change of 13% (15% among films), against a bar of 10% and 69% for predicting no change", "least_change_taken_as_resolved": "17%"}}, "failed": {"Tauc gap, between like materials": "an error in a change of 29%, against a bar of 9% and 24% for predicting no change"}}, "atoms_in_the_cell": {"Ge": 20, "Se": 31, "Si": 30, "Te": 19}, "density_g_per_cm3": 4.161, "youngs_modulus_gpa": 28.119, "mean_coordination": 2.98, "mean_bond_length_angstrom": 2.459, "formation_energy_ev_per_atom": -0.117, "bulk_modulus_gpa": 16.869, "shear_modulus_gpa": 11.504, "failures": [], "structure_from_the_learned_potential": {"cubic_cell_side_angstrom": 14.187, "positions_angstrom": {"Ge": [[13.111, 13.958, 10.966], [3.664, 9.913, 12.227], [0.688, 4.874, 5.998], [10.932, 5.029, 4.71], [6.7, 9.251, 3.338], [1.07, 13.268, 12.004], [5.5, 11.688, 2.256], [13.434, 10.191, 10.383], [8.484, 0.12, 1.895], [2.837, 10.533, 7.964], [13.866, 4.404, 9.631], [4.933, 13.753, 13.068], [5.709, 6.38, 11.714], [13.363, 6.551, 11.003], [3.349, 13.828, 11.147], [1.62, 4.841, 8.219], [7.007, 2.492, 11.009], [10.592, 2.497, 4.496], [7.221, 13.121, 12.129], [4.393, 12.285, 9.414]], "Se": [[10.199, 11.132, 11.285], [2.058, 6.824, 0.747], [11.822, 1.295, 1.586], [6.119, 13.986, 8.826], [11.554, 11.269, 1.867], [0.976, 0.803, 13.79], [2.663, 13.715, 6.652], [0.767, 9.906, 2.496], [0.3, 13.464, 2.931], [11.921, 4.308, 8.235], [7.891, 7.703, 1.627], [4.275, 8.666, 3.01], [13.869, 4.181, 14.126], [5.068, 5.136, 2.035], [11.728, 2.327, 12.083], [1.598, 10.939, 10.053], [9.869, 7.466, 7.542], [4.559, 2.449, 4.84], [7.629, 7.156, 10.561], [8.272, 1.454, 13.092], [3.421, 11.903, 3.574], [10.066, 8.831, 4.174], [9.092, 13.144, 4.037], [12.829, 11.119, 5.303], [1.538, 7.262, 11.355], [9.824, 0.488, 9.747], [1.012, 2.706, 2.91], [8.963, 3.712, 10.05], [9.147, 11.476, 7.807], [12.185, 7.495, 1.51], [3.968, 8.288, 8.47]], "Si": [[12.588, 5.451, 6.359], [12.238, 8.923, 4.943], [10.386, 12.482, 9.425], [10.513, 12.704, 12.931], [7.859, 0.186, 5.516], [7.362, 12.863, 7.273], [3.175, 2.973, 8.243], [13.666, 8.145, 3.119], [4.196, 7.135, 1.399], [11.786, 5.463, 2.533], [7.159, 5.879, 2.679], [13.573, 14.131, 0.937], [12.459, 12.297, 0.032], [10.107, 0.684, 12.041], [1.037, 6.418, 2.809], [6.07, 14.099, 2.27], [2.672, 1.824, 10.255], [8.583, 5.315, 11.573], [2.801, 1.792, 6.192], [4.372, 12.941, 5.304], [12.079, 7.642, 6.915], [2.622, 6.723, 9.389], [5.733, 0.493, 4.523], [11.903, 2.972, 0.063], [9.5, 6.909, 5.334], [4.122, 5.244, 10.346], [0.726, 2.608, 5.207], [13.446, 11.468, 3.14], [10.399, 4.564, 0.86], [13.956, 4.526, 2.23]], "Te": [[5.458, 4.068, 8.545], [2.957, 3.666, 11.962], [5.836, 11.106, 6.283], [2.465, 6.366, 4.862], [5.412, 8.196, 13.568], [0.206, 11.041, 13.195], [4.724, 1.394, 0.734], [8.78, 2.32, 6.46], [12.824, 1.442, 5.913], [0.202, 1.678, 9.505], [6.719, 4.394, 13.053], [10.295, 6.26, 13.149], [5.921, 10.748, 10.968], [8.478, 12.085, 0.214], [7.004, 6.481, 5.155], [3.773, 11.747, 0.145], [12.84, 12.347, 8.74], [13.835, 8.003, 8.633], [8.399, 3.69, 2.18]]}}, "structure_relaxed_by_dft": {"cubic_cell_side_angstrom": 14.196, "positions_angstrom": {"Ge": [[13.096, 13.954, 10.994], [3.706, 9.804, 12.283], [0.823, 4.932, 6.011], [10.846, 5.089, 4.543], [6.668, 9.581, 3.347], [1.036, 13.277, 12.082], [5.436, 11.773, 2.259], [13.556, 10.118, 10.555], [8.604, 0.167, 1.899], [2.854, 10.48, 8.025], [13.649, 4.073, 9.691], [4.943, 13.736, 13.119], [5.677, 6.375, 11.784], [13.179, 7.495, 10.37], [3.351, 13.827, 11.199], [1.479, 4.785, 8.352], [7.178, 2.424, 10.921], [10.166, 2.643, 4.215], [7.155, 13.052, 12.088], [4.352, 12.253, 9.46]], "Se": [[10.179, 11.089, 11.393], [2.141, 6.937, 0.773], [11.869, 1.374, 1.614], [6.023, 13.965, 8.791], [11.477, 11.204, 1.949], [1.085, 0.58, 14.035], [2.643, 13.751, 6.664], [0.759, 9.996, 2.562], [14.147, 13.561, 3.275], [12.123, 3.641, 7.623], [7.95, 7.848, 1.707], [4.276, 8.754, 3.121], [13.976, 4.157, 14.139], [5.143, 5.228, 2.042], [11.855, 2.273, 12.076], [1.654, 10.856, 10.17], [10.067, 7.326, 7.62], [4.66, 2.45, 4.883], [7.567, 7.079, 10.503], [8.392, 1.548, 13.101], [3.307, 12.068, 3.498], [10.032, 8.885, 4.258], [9.152, 13.192, 4.11], [12.8, 10.974, 5.433], [1.218, 7.211, 11.349], [9.824, 0.416, 9.762], [1.059, 2.707, 2.925], [9.121, 3.764, 9.993], [9.051, 11.4, 7.903], [12.28, 7.529, 1.422], [3.92, 8.215, 8.61]], "Si": [[12.669, 5.324, 6.064], [12.227, 8.809, 4.894], [10.325, 12.394, 9.501], [10.474, 12.697, 13.017], [7.834, 0.157, 5.547], [7.319, 12.846, 7.288], [3.165, 3.009, 8.285], [13.702, 8.175, 3.097], [4.282, 7.257, 1.474], [11.835, 5.493, 2.415], [7.205, 6.029, 2.737], [13.544, 14.093, 1.091], [12.395, 12.27, 0.152], [10.178, 0.676, 12.061], [1.097, 6.462, 2.802], [6.178, 14.128, 2.268], [2.711, 1.791, 10.277], [8.595, 5.295, 11.537], [2.909, 1.805, 6.235], [4.314, 12.971, 5.266], [12.223, 7.455, 6.814], [2.468, 6.692, 9.489], [5.748, 0.448, 4.52], [11.98, 2.987, 0.033], [9.517, 6.939, 5.384], [4.018, 5.276, 10.463], [0.929, 2.704, 5.213], [13.342, 11.438, 3.28], [10.45, 4.598, 0.751], [14.021, 4.558, 2.221]], "Te": [[5.393, 4.18, 8.623], [2.915, 3.594, 12.044], [5.779, 11.101, 6.235], [2.587, 6.388, 4.833], [5.562, 8.234, 13.643], [0.061, 10.961, 13.171], [4.728, 1.375, 0.762], [8.59, 2.43, 6.357], [12.832, 1.719, 5.928], [0.277, 1.455, 9.409], [6.723, 4.311, 12.991], [10.321, 6.297, 13.074], [5.961, 10.753, 11.005], [8.42, 12.091, 0.238], [7.054, 6.398, 5.263], [3.76, 11.667, 0.126], [12.824, 12.157, 8.901], [14.163, 8.401, 8.03], [8.406, 3.787, 2.096]]}}, "run_times": ["melt and quench on a learned NEP in LAMMPS, and an anneal on PET-MAD-S 1.6, 6 runs (100 atoms): 783 to 899 s each on 4 vCPUs (Intel Xeon).", "r²SCAN+rVV10 relaxation in VASP, 6 runs (100 atoms): 367 to 1,435 s each on 16 vCPUs (AMD EPYC, Intel Xeon).", "r²SCAN response to a field in VASP, with no result, 2 runs: 96 to 2,701 s each on 16 vCPUs (AMD EPYC, Intel Xeon).", "r²SCAN+rVV10 elastic constants in VASP, 6 runs (100 atoms): 632 to 953 s each on 16 vCPUs (AMD EPYC, Intel Xeon).", "HSE06 levels in VASP, 4 runs (100 atoms): 135 to 361 s each on 16 vCPUs (AMD EPYC, Intel Xeon).", "r²SCAN optical spectrum in VASP, 4 runs (100 atoms): 414 to 657 s each on 16 vCPUs (AMD EPYC, Intel Xeon).", "r²SCAN response to a field in VASP, 2 runs (100 atoms): 1,214 to 2,034 s each on 16 vCPUs (AMD EPYC, Intel Xeon).", "r²SCAN+rVV10 force constants in VASP, 2 runs (100 atoms): 316 to 404 s each on 16 vCPUs (Intel Xeon)."]}